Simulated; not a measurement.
{"formula": "LaRuRhB2", "space_group": "F222", "property": "Mössbauer parameters", "of": {"nucleus": "99Ru"}, "method": {"name": "r²SCAN", "program": "dft", "known_error": "In our tests its isomer shifts missed 11 measured ones by 0.06 mm/s on average, of a range of 1.9."}, "notes": ["The parameters are for atoms at rest. Velocities are for the γ ray of 89.4 keV. The coupling is eQVzz, for the excited level's tabulated quadrupole moment Q of +231 mb (Stone, IAEA, INDC(NDS)-0833, 2021).", "The isomer shift is against Ru metal, from the density at the nucleus by a straight line that is fitted to the measured shifts of 11 sites. Four of those are complex ions, which we calculated in salts of our own choice. We haven't compared this nucleus's calculated couplings with measured ones."], "structure": {"cell": {"a": 6.305, "b": 9.234, "c": 10.392}, "sites": [["La", "4a", 0, 0, 0], ["La", "4c", 0.25, 0.25, 0.25], ["Ru", "8g", 0, 0, 0.365], ["Rh", "8h", 0.25, 0.25, 0.6169], ["B", "8f", 0, 0.3299, 0], ["B", "8i", 0.25, 0.5679, 0.25]], "relaxed_in": "r²SCAN", "starting_structure": "a guess, made by putting other elements into another crystal's structure, and relaxing or resizing it with learned potentials"}, "values": {"sites": {"Ru": {"isomer_shift_mm_per_s": 0.05, "quadrupole_coupling_mm_per_s": 0.92, "Vzz_1e21_V_per_m2": 11.9, "asymmetry": 0.08, "Vzz_axis": "at 70° to its shortest bond (to B)"}}}, "ground_state": {"method": "r²SCAN", "program": "dft", "energy_above_hull_meV_per_atom": 0, "magnetic_order": "none"}, "notes_on_the_results": {"notes": ["By Löwdin's projections, Ru's d orbitals hold 7.26 electrons, and dxy + dx²−y² − (dxz + dyz)/2 − dz² is −0.28, with z along the axis of Vzz. These counts move charge from anions to cations, so they compare only between sites with like neighbours, and to about 0.03 electron. A positive imbalance makes Vzz more positive, but uneven p orbitals, which aren't counted, often outweigh it."]}, "run_times": {"this_property": ["r²SCAN single point with electric field gradients, 2 runs (10 atoms): 19 s (1,215 k-points) and 41 s (2,880 k-points) on 16 vCPUs.", "r²SCAN single point (10 atoms, 576 k-points): 49 s on 4 vCPUs (AMD EPYC).", "Together these used 19 vCPU-minutes."]}}